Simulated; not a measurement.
{"formula": "CaV2O4", "space_group": "P1", "property": "effective masses", "method": {"name": "r²SCAN+U without spin–orbit coupling or phonons, as the bare bands' conductivity masses, averaged over each edge's carriers at 300 K", "program": "The DFT code and BoltzTraP2 26.3.1"}, "notes": ["A carrier's mass is the harmonic mean over directions.", "The distance to the next band is the least at one k-point, among the states within 0.1 eV of the edge.", "A density-of-states mass is that of one band with both spins which would hold as many carriers.", "The moments are held in their order, which a real crystal may have lost at 300 K. Another order, even of nearly the same energy, can halve or double a heavy mass.", "Values are capped at 50 mₑ. A heavier mass is only rough, and the interpolation's noise can make it far too light.", "These masses can depend strongly on the U, and with the same U two codes differed by a quarter in one of our tests. Real carriers in such a crystal may hop as small polarons, which are left out.", "Coordinates of k are in the reciprocal axes of the conventional cell.", "The remaining notes are on the crystal's structure and ground state.", "In our tests on oxides, the gap in r²SCAN with a U missed measured ones by 0.5 eV on average, and was about as often too wide as too narrow.", "r²SCAN+U can choose the wrong magnetic order, or give one to a crystal that really has none.", "With a U, an order of the d orbitals can distort a crystal far more than it really does."], "caution": "Some of these results are doubtful; see the notes after them.", "structure": {"cell": {"a": 6.142, "b": 6.159, "c": 15.244, "alpha": 88.45, "beta": 88.16, "gamma": 61.77}, "sites": [["Ca", "1a", 0, 0, 0], ["Ca", "1a", 0.0008, 0.0048, 0.2439], ["Ca", "1a", 0.3387, 0.3363, 0.3339], ["Ca", "1a", 0.341, 0.3384, 0.956], ["Ca", "1a", 0.3427, 0.344, 0.5823], ["Ca", "1a", 0.6776, 0.6794, 0.6668], ["V", "1a", 0.0036, 0.4997, 0.1257], ["V", "1a", 0.0116, 0.0104, 0.6178], ["V", "1a", 0.1727, 0.1753, 0.7859], ["V", "1a", 0.1744, 0.6892, 0.7877], ["V", "1a", 0.341, 0.8409, 0.4552], ["V", "1a", 0.4949, 0.0066, 0.1254], ["V", "1a", 0.4982, 0.504, 0.1257], ["V", "1a", 0.6701, 0.6694, 0.2908], ["V", "1a", 0.6745, 0.6794, 0.9106], ["V", "1a", 0.6848, 0.1762, 0.7855], ["V", "1a", 0.8388, 0.3422, 0.4556], ["V", "1a", 0.8404, 0.8399, 0.4554], ["O", "1a", 0.0112, 0.5116, 0.8584], ["O", "1a", 0.0208, 0.9982, 0.3894], ["O", "1a", 0.1415, 0.1671, 0.5291], ["O", "1a", 0.1503, 0.7266, 0.5371], ["O", "1a", 0.1791, 0.1853, 0.0625], ["O", "1a", 0.1908, 0.6357, 0.059], ["O", "1a", 0.2932, 0.8879, 0.7104], ["O", "1a", 0.3251, 0.3317, 0.1941], ["O", "1a", 0.3542, 0.3402, 0.7274], ["O", "1a", 0.3857, 0.802, 0.2009], ["O", "1a", 0.4993, 0.5259, 0.8556], ["O", "1a", 0.5156, 0.0104, 0.8612], ["O", "1a", 0.534, 0.95, 0.3745], ["O", "1a", 0.5396, 0.5174, 0.3832], ["O", "1a", 0.6345, 0.1942, 0.0594], ["O", "1a", 0.6585, 0.6841, 0.5226], ["O", "1a", 0.6728, 0.6763, 0.0358], ["O", "1a", 0.7187, 0.142, 0.5301], ["O", "1a", 0.7958, 0.3933, 0.2037], ["O", "1a", 0.8032, 0.8121, 0.1971], ["O", "1a", 0.8689, 0.2911, 0.7043], ["O", "1a", 0.8842, 0.8599, 0.7108], ["O", "1a", 0.9591, 0.5399, 0.3822], ["O", "1a", 0.996, 0.0243, 0.8537]], "relaxed_in": "r²SCAN+U (U = 1 eV on V)", "starting_structure": "a calculated one from the Materials Project"}, "values": {"electron_mass_mₑ": 21, "electron_masses_by_direction_mₑ": {"at 2° from the normal to the bc plane": 10, "along b": 23, "normal to the ab plane": "over 50"}, "electron_density_of_states_mass_mₑ": 7.9, "effective_density_of_conduction_states_at_300_K_per_cm3": 5.6e+20, "conduction_bottom_at": "near k = (0.14, 0.33, −0.11)", "distance_to_the_next_conduction_band_of_its_spin_eV": 0.02, "distance_to_the_conduction_bottom_of_the_other_spin_eV": 0.4, "hole_mass_mₑ": 9.4, "hole_masses_by_direction_mₑ": {"at 9° from b": 5.2, "at 9° from the normal to the bc plane": 8.0, "normal to the ab plane": "over 50"}, "hole_density_of_states_mass_mₑ": 3.9, "effective_density_of_valence_states_at_300_K_per_cm3": 1.9e+20, "valence_top_at": "zone-boundary point k = (0.5, 0.5, 0)", "distance_to_the_next_valence_band_of_its_spin_eV": 0.06, "distance_to_the_valence_top_of_the_other_spin_eV": 0.2}, "ground_state": {"method": "r²SCAN+U", "program": "dft", "energy_above_hull_meV_per_atom": 85, "magnetic_order": "ferrimagnetic", "kind_of_order_is_decided_in_this_method": false}, "notes_on_the_results": {"notes": ["Electrons, whose edge lies at a point near k = (0.14, 0.33, −0.11): 10.2 mₑ at 2° from the normal to the bc plane, 22.8 along b and 15000 normal to the ab plane, with a harmonic mean of 21.2. Their density-of-states mass, that of one band with both spins which would hold as many carriers as all their valleys do, is 7.90 mₑ. At the edge's own wavevector, the next band of its spin lies 0.18 eV higher. Among the states within 0.1 eV of the edge, that vertical distance falls to about 0.02 eV. The other spin's edge lies about 0.40 eV higher.", "Holes, whose edge lies at the zone-boundary point k = (0.5, 0.5, 0): 5.22 mₑ at 9° from b, 7.96 at 9° from the normal to the bc plane and 5900 normal to the ab plane, with a harmonic mean of 9.45. Their density-of-states mass, that of one band with both spins which would hold as many carriers as all their valleys do, is 3.86 mₑ. At the edge's own wavevector, the next band of its spin lies 0.30 eV lower. Among the states within 0.1 eV of the edge, that vertical distance falls to about 0.06 eV. The other spin's edge lies about 0.20 eV lower.", "HSE06 puts the conduction bottom near k = (0.14, 0.32, −0.39), so the electrons' masses may differ from these.", "The gap of these bands, 0.70 eV, is well under HSE06's, 2.11, but HSE06 can overstate the gaps of such compounds, so either may be the nearer.", "The remaining notes are on the crystal's structure and ground state.", "The crystal's relaxation began in space group Cm with 42 atoms in the primitive cell, and didn't keep that symmetry.", "The crystal lies 85 meV per atom above another structure of this formula, one from the Materials Project in space group P2_1/c.", "The magnetic order is undecided, since the lowest states are too close to rank with confidence."], "on_the_method": {"known_error": "We have no test on magnets or on bands as narrow as its electrons' and holes', whose masses depend strongly on the functional and the U, and whose real carriers often hop as small polarons."}}, "run_times": {"this_property": ["r²SCAN+U single point with band energies, 7 runs (42 atoms, 96 k-points, spin-polarised): from 2.6 min (bands at 1 k-point) to 7.7 min (bands at 241 k-points) on 16 vCPUs (AMD EPYC), summing to 39 min.", "BoltzTraP2, band interpolation and Boltzmann transport (42 atoms, 16 bands, 272 irreducible k-points): 5 s on 4 vCPUs (Intel Xeon).", "Together these used 10 vCPU-hours."]}}